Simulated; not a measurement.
{"formula": "V2Cr6Mn", "space_group": "C2/m", "property": "Bader charges", "method": {"name": "r²SCAN, with Bader's analysis of the density", "program": "our DFT code", "known_error": "In our tests on over 100 crystals, our DFT code's and VASP's mean charges of an element differed by 0.01 e in the median, and by about 0.3 e at most, in perchlorates, where our DFT code's match a calculation with all the electrons."}, "notes": ["A Bader charge is not an oxidation state: in a salt it's usually smaller, and in an alloy it also counts how the atoms share the space.", "Our own script averages the atoms' charges, and gives any maximum of the density on a bond between two like atoms of a non-metal or metalloid to those atoms.", "Electrons between the atoms, as in an electride, count as an atom's unless the density has a maximum there.", "The remaining notes are on the crystal's structure and ground state.", "r²SCAN puts the magnetic metals Cr, Fe and Co too low in energy beside many of their compounds, so one that has been made can seem unstable, most of all where that element is among its competing phases.", "r²SCAN can give a metal moments that are too large, or that the real one lacks, and can choose the wrong order."], "values": {"mean_charges_e": {"V": 0.48, "Cr": -0.09, "Mn": -0.44}, "mean_basin_volumes_Å3": {"V": 11.6, "Cr": 13.3, "Mn": 14.3}}, "structure": {"cell": {"a": 9.385, "b": 2.958, "c": 8.898, "beta": 108.58}, "sites": [["V", "4i", 0.3354, 0, 0.7786], ["Cr", "4i", 0.0006, 0, 0.6665], ["Cr", "4i", 0.3301, 0, 0.112], ["Cr", "4i", 0.3336, 0, 0.4446], ["Mn", "2a", 0, 0, 0]], "relaxed_in": "r²SCAN", "starting_structure": "a calculated one from the Alexandria database"}, "ground_state": {"method": "r²SCAN", "program": "our DFT code", "energy_above_hull_meV_per_atom": 25, "magnetic_order": "antiferromagnetic"}, "run_times": {"this_property": ["Our DFT code, r²SCAN single point with Bader charges (18 atoms, 420 k-points, spin-polarised): 84 s on 16 vCPUs (AMD EPYC)."]}}